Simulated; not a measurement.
{"formula": "Au14ZnGa", "space_group": "Cmmm", "property": "relaxed structure and formation energy", "method": {"name": "r²SCAN", "program": "dft", "known_error": "On alloys and other crystals with few anions or none in our tests, it missed measured formation enthalpies by 0.05 eV per atom and volumes by 1.5% on average. Its competing phases and elements may have used any of our builds. Put on one zero, their energies agreed within 0.13 meV per atom in nine of ten, but about one magnetic run in fifty ended in another state."}, "notes": ["DFT took every step of the relaxation. No distortion of lower symmetry was looked for, except any that an order of spins or orbitals brings, so the crystal may be unstable against one.", "The values with spin–orbit coupling rest on a further run, with no atom moved. All the others leave it out.", "The hull is built from a list of measured and predicted phases of these elements, in the same method. Most of those were relaxed by a learned potential and then loosely by DFT, which in a few left the potential's cell as it was.", "In our tests the cohesive energies of 22 transition metals missed by 0.4 eV per atom on average, and a compound carries its elements' errors in proportion.", "The states at the Fermi level are averaged over about 0.1 eV.", "A label such as Au1 counts that element's sites, in the structure's order.", "The formation energy is relative to fcc Au, hcp Zn and α-Ga."], "caution": "Some of these results are doubtful; see the notes after them.", "values": {"formation_energy_eV_per_atom": -0.041, "energy_above_hull_meV_per_atom": 26, "cohesive_energy_eV_per_atom": 3.3, "band_gap_eV": 0.0, "states_at_fermi_level_per_eV_per_atom": 0.32, "unenhanced_sommerfeld_coefficient_mJ_per_K2_per_mol_of_atoms": 0.75, "density_g_per_cm3": 17.44, "volume_Å3_per_atom": 17.21, "magnetic_order": "none", "formation_energy_with_spin_orbit_eV_per_atom": -0.044, "band_gap_with_spin_orbit_eV": 0.0, "states_at_fermi_level_with_spin_orbit_per_eV_per_atom": 0.33, "dimensions_of_bonding": 3, "is_polar": false, "nearest_neighbours_Å": {"Au–Ga": 2.82, "Au–Zn": 2.83, "Au–Au": 2.85}, "neighbours": {"Au1, Au2 and Au3": "12 Au at 2.90 to 2.97 Å [cuboctahedron]", "Au4": "8 Au (4 at 2.85 and 4 at 2.86 Å), 2 Ga at 2.90 Å and 2 Zn at 2.90 Å [cuboctahedron]", "Au5 and Au6": "10 Au at 2.85 to 2.97 Å, 1 Zn at 2.83 to 2.87 Å and 1 Ga at 2.82 to 2.90 Å [cuboctahedron]", "Zn": "12 Au (4 at 2.83, 4 at 2.87 and 4 at 2.90 Å) [cuboctahedron]", "Ga": "12 Au (4 at 2.82 and 8 at 2.90 Å) [cuboctahedron]"}, "lowest_mixture_of_other_formulas": [{"formula": "Au", "share_of_atoms": 0.594}, {"formula": "Au3Zn", "space_group": "Cmce", "share_of_atoms": 0.25, "formation_energy_eV_per_atom": -0.149, "structure_is_from": "the Materials Project"}, {"formula": "Au3Ga2", "space_group": "Pnma", "share_of_atoms": 0.156, "formation_energy_eV_per_atom": -0.187, "structure_is_from": "Alexandria"}], "energy_above_that_mixture_meV_per_atom": 26}, "structure": {"cell": {"a": 8.099, "b": 8.311, "c": 8.181}, "sites": [["Au", "2a", 0, 0, 0], ["Au", "2b", 0.5, 0, 0], ["Au", "4e", 0.25, 0.25, 0], ["Au", "4f", 0.25, 0.25, 0.5], ["Au", "8n", 0, 0.2527, 0.255], ["Au", "8o", 0.249, 0, 0.2595], ["Zn", "2c", 0.5, 0, 0.5], ["Ga", "2d", 0, 0, 0.5]], "relaxed_in": "r²SCAN", "before_relaxation": {"source": "a calculated one from the Alexandria database", "space_group": "Amm2", "cell": {"a": 9.437, "b": 6.362, "c": 9.527}, "sites": [["Au", "2a", 0, 0, 0], ["Au", "2a", 0, 0, 0.499], ["Au", "4c", 0.2488, 0, 0.68], ["Au", "4c", 0.2521, 0, 0.1832], ["Au", "4d", 0, 0.2494, 0.2519], ["Au", "4e", 0.5, 0.2483, 0.6234], ["Au", "8f", 0.264, 0.2486, 0.9291], ["Zn", "2b", 0.5, 0, 0.3695], ["Ga", "2b", 0.5, 0, 0.8718]]}}, "notes_on_the_results": {"notes": ["The crystal's relaxation began in space group Amm2 with 16 atoms in the primitive cell, and ended within 0.03 Å of the higher symmetry of space group Cmmm.", "Started from a learned potential's guess instead, DFT relaxes the crystal into another form, which isn't clearly lower.", "Another structure of this formula, one from Alexandria in space group Amm2, is level with the crystal, and has nearly the same volume.", "No lower state came from starting with parallel spins."]}, "run_times": {"relaxation_and_ground_state": ["The learned potential PET-MAD, first guess at the structure, which DFT may not use (16 atoms): 15 s on 4 vCPUs (AMD EPYC).", "r²SCAN single point, 4 runs (16 atoms): from 38 s (108 k-points, light settings) to 45 s (120 k-points, light settings) on 4 vCPUs (Intel Xeon), summing to 2.9 min.", "r²SCAN single point, 5 runs (16 atoms): from 15 s (120 k-points, spin-polarised, light settings) to 68 s (864 k-points) on 16 vCPUs (Intel Xeon), summing to 2.4 min.", "r²SCAN relaxation, 5 runs (16 atoms): from 25 s (72 k-points, 6 steps) to 1.8 min (810 k-points, 6 steps) on 16 vCPUs (Intel Xeon), summing to 4.3 min.", "r²SCAN single point with band energies (16 atoms, 150 k-points, bands at 144 k-points): 68 s on 16 vCPUs (Intel Xeon).", "r²SCAN single point with density of states (16 atoms, 64 k-points, 512-point k-mesh for the density of states): 29 s on 16 vCPUs (Intel Xeon).", "r²SCAN+SOC single point with density of states (16 atoms, 64 k-points, 512-point k-mesh for the density of states): 2.4 min on 16 vCPUs (Intel Xeon).", "Together these used 3.0 vCPU-hours."]}}